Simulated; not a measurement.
{"formula": "AuBe12", "space_group": "I4/mmm", "property": "Bader charges", "method": {"name": "r²SCAN, with Bader's analysis of the density", "program": "our DFT code", "known_error": "In our tests on over 100 crystals, our DFT code's and VASP's mean charges of an element differed by 0.01 e in the median, and by about 0.3 e at most, in perchlorates, where our DFT code's match a calculation with all the electrons."}, "notes": ["Sites are numbered by element in the order of the structure's list, and are given only where an element's atoms differ by 0.05 e or more.", "A Bader charge is not an oxidation state: in a salt it's usually smaller, and in an alloy it also counts how the atoms share the space.", "Our own script averages the atoms' charges, and gives any maximum of the density on a bond between two like atoms of a non-metal or metalloid to those atoms.", "Electrons between the atoms, as in an electride, count as an atom's unless the density has a maximum there.", "The values leave out spin–orbit coupling."], "structure": {"cell": {"a": 7.322, "c": 4.26}, "sites": [["Au", "2a", 0, 0, 0], ["Be", "8f", 0.25, 0.25, 0.25], ["Be", "8i", 0.352, 0, 0], ["Be", "8j", 0.2661, 0.5, 0]], "relaxed_in": "r²SCAN", "starting_structure": "a calculated one from the Materials Project"}, "values": {"mean_charges_e": {"Au": -1.48, "Be": 1.19}, "charges_of_unlike_sites_e": {"Be1": 1.12, "Be2": 1.25, "Be3": 1.18}, "mean_basin_volumes_Å3": {"Au": 23.1, "Be": 3.6}, "electrons_outside_the_atoms_per_formula_unit": 12.74}, "ground_state": {"method": "r²SCAN", "program": "our DFT code", "energy_above_hull_meV_per_atom": 128, "magnetic_order": "none"}, "notes_on_the_results": {"notes": ["The density has maxima away from the nuclei, whose 12.74 electrons per formula unit belong to no atom.", "The basins leave out 42% of the cell, where the density is under 0.001 electrons per bohr³ or belongs to no atom."]}, "run_times": {"this_property": ["Our DFT code, r²SCAN single point with Bader charges (13 atoms, 768 k-points): 2.8 min on 4 vCPUs (AMD EPYC)."]}}